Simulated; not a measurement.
{"material": "amorphous Ga₀.₆Ta₀.₄O₁.₉ on 4H-SiC", "family": "amorphous insulators on GaN and silicon carbide", "design": {"channel": "4H-SiC", "host": "Ga", "guest": "Ta", "share": 0.4, "nitrogen": 0}, "what": "one cell of amorphous Ga₀.₆Ta₀.₄O₁.₉", "formula": "Ga23Ta15O72", "method": "Quenched from the melt with the learned potential PET-MAD, which also gave the vibrations, and relaxed with its cell in r²SCAN (our DFT code). The gap with vibrations is from one snapshot, so its difference from the gap at rest is noisy. A gap is at Γ. It passes over one filled level for every 20 anions, and up to as many empty ones that are spread over fewer than ten atoms. The optical permittivity is from r²SCAN in VASP.", "check_against_measurements": {"summary": "Barriers for holes were compared with 18 photoemission values from three groups, mostly of simple oxides on GaN. A change of insulator within one group's values was 0.63 eV off, against 1.03 eV for predicting no change, but among the metal oxides alone it was hardly better than predicting no change. Barriers for electrons failed the same check (1.6 eV off, no better than no change), and oxynitrides, the interface's own dipole and the other properties are unchecked.", "properties": {"barrier for holes": {"bar": "missed, with an error in a change of 0.63 eV, where 0.5 was allowed and predicting no change gives 1.03", "least_change_taken_as_resolved": "0.65 eV"}}, "failed": {"barrier for electrons": "an error in a change of 1.63 eV, against a bar of 0.50 and 1.60 for predicting no change"}}, "known_limit": "Against 12 measured cases on GaN and SiC, ten of this method's conduction edges were within about 0.8 eV, as often high as low. MgO's was about 3 eV too low, and that of an oxide of Al and Ti 1.5 eV too high. So a change in the barrier for electrons between insulators was no better than predicting none.", "caveats": ["By our own rule, a cell is partly crystallised if its cations' strongest Bragg peak is over half a perfect crystal's. Glassy ones have 0.15 to 0.4 of it, and some lie between.", "The hybrid's gaps of these glasses can miss those of real films by about 2 eV either way. Silica's is 9.9 eV against a measured 8.9 (Afanas'ev and Stesmans, 2000), and MgO's barriers on GaN are 2.3 eV for holes and 0.1 for electrons, against a measured 1.2 and 2.8 (Supardan and colleagues, 2019)."], "quench_ps": 14.4, "partly_crystallised": false, "density_g_cm3": 5.674, "optical_permittivity_zz": 3.346, "gap_ev": {"r2scan": 3.878, "hse06": 4.994, "dielectric_dependent_pbe0": 6.23, "dielectric_dependent_pbe0_with_vibrations": 6.151}, "cations": {"Ga": {"anions_around": 4.348, "median_bond_angstrom": 1.866}, "Ta": {"anions_around": 5.067, "median_bond_angstrom": 1.899}}, "largest_force_left_ev_angstrom": 0.043, "structure_from_learned_potential": {"lattice_angstrom": [[11.751, 0.0, 0.0], [0.0, 11.751, 0.0], [0.0, 0.0, 11.751]], "sites_fractional": [["Ga", 0.692, 0.9673, 0.7491], ["O", 0.1486, 0.4721, 0.4649], ["O", 0.1647, 0.5632, 0.7389], ["Ta", 0.0137, 0.4488, 0.381], ["O", 0.8076, 0.1536, 0.4094], ["Ta", 0.2765, 0.4687, 0.8089], ["O", 0.4649, 0.2166, 0.7437], ["O", 0.5087, 0.9628, 0.1151], ["O", 0.2592, 0.4705, 0.1111], ["O", 0.8566, 0.641, 0.0886], ["O", 0.8348, 0.3593, 0.8997], ["O", 0.429, 0.1101, 0.5202], ["O", 0.7194, 0.0344, 0.0935], ["Ta", 0.215, 0.9885, 0.8861], ["O", 0.1105, 0.7404, 0.4824], ["Ga", 0.7508, 0.8197, 0.5602], ["O", 0.3192, 0.5832, 0.9068], ["Ta", 0.595, 0.3983, 0.2037], ["O", 0.1172, 0.8615, 0.7051], ["O", 0.3678, 0.3541, 0.9268], ["Ta", 0.5756, 0.1069, 0.1159], ["O", 0.8319, 0.902, 0.4339], ["O", 0.0098, 0.5016, 0.9319], ["Ta", 0.8422, 0.4461, 0.5918], ["O", 0.0769, 0.5347, 0.257], ["Ga", 0.4329, 0.6149, 0.3171], ["O", 0.9318, 0.1138, 0.1987], ["Ga", 0.6503, 0.5569, 0.4298], ["O", 0.5497, 0.1527, 0.9693], ["Ta", 0.0093, 0.3454, 0.9027], ["O", 0.7094, 0.5265, 0.5684], ["O", 0.148, 0.1718, 0.5833], ["O", 0.481, 0.5079, 0.2184], ["Ga", 0.336, 0.3306, 0.0829], ["Ga", 0.0159, 0.1146, 0.0651], ["O", 0.4897, 0.2971, 0.1267], ["Ga", 0.6128, 0.8214, 0.3448], ["Ga", 0.4311, 0.59, 0.606], ["O", 0.9009, 0.0887, 0.9611], ["O", 0.3033, 0.6772, 0.5658], ["O", 0.1318, 0.0142, 0.0611], ["O", 0.7535, 0.1116, 0.8047], ["Ga", 0.745, 0.2671, 0.7988], ["O", 0.9053, 0.7796, 0.5963], ["O", 0.4895, 0.5701, 0.4581], ["Ta", 0.8144, 0.7067, 0.2274], ["Ga", 0.8315, 0.0379, 0.5119], ["O", 0.6476, 0.4053, 0.3539], ["O", 0.6584, 0.7348, 0.4654], ["O", 0.9424, 0.7396, 0.3125], ["Ga", 0.716, 0.4593, 0.9408], ["Ga", 0.0081, 0.2268, 0.6169], ["O", 0.7132, 0.9784, 0.5938], ["Ga", 0.2056, 0.8024, 0.5962], ["O", 0.9703, 0.2464, 0.7708], ["O", 0.6244, 0.3551, 0.8578], ["Ga", 0.968, 0.8283, 0.7319], ["O", 0.2584, 0.2208, 0.1536], ["O", 0.2958, 0.0323, 0.7498], ["O", 0.6897, 0.4552, 0.0918], ["O", 0.6924, 0.6016, 0.8828], ["Ta", 0.8354, 0.2121, 0.2691], ["Ga", 0.4942, 0.2735, 0.8862], ["O", 0.2776, 0.9317, 0.536], ["O", 0.1025, 0.6786, 0.0682], ["O", 0.519, 0.9362, 0.3912], ["O", 0.0794, 0.0534, 0.8389], ["O", 0.6941, 0.2331, 0.1916], ["Ta", 0.1731, 0.0449, 0.4908], ["Ga", 0.4135, 0.8475, 0.1704], ["O", 0.0361, 0.2673, 0.0344], ["O", 0.3249, 0.0584, 0.9784], ["O", 0.4993, 0.1353, 0.2696], ["O", 0.6959, 0.799, 0.7115], ["O", 0.2523, 0.1077, 0.372], ["Ga", 0.9291, 0.0843, 0.792], ["O", 0.7137, 0.8297, 0.226], ["Ga", 0.965, 0.7138, 0.0057], ["Ga", 0.2018, 0.6165, 0.4587], ["O", 0.3269, 0.9651, 0.2356], ["Ga", 0.9719, 0.8202, 0.4465], ["O", 0.3725, 0.4655, 0.6834], ["Ga", 0.0258, 0.5818, 0.7977], ["O", 0.9715, 0.7178, 0.8481], ["O", 0.2755, 0.6292, 0.3168], ["O", 0.3234, 0.727, 0.1125], ["O", 0.4908, 0.7614, 0.9275], ["Ta", 0.6073, 0.7215, 0.8249], ["O", 0.8993, 0.8556, 0.0449], ["O", 0.9039, 0.5337, 0.4481], ["Ta", 0.198, 0.6009, 0.1654], ["O", 0.9296, 0.0901, 0.623], ["O", 0.7765, 0.3173, 0.6552], ["O", 0.9649, 0.3416, 0.5201], ["O", 0.8737, 0.9326, 0.8043], ["Ta", 0.4155, 0.0501, 0.367], ["O", 0.2403, 0.8331, 0.9041], ["O", 0.5157, 0.6562, 0.7159], ["Ga", 0.3421, 0.728, 0.9525], ["O", 0.1578, 0.3559, 0.8354], ["O", 0.5331, 0.9813, 0.7333], ["Ga", 0.2656, 0.0714, 0.126], ["O", 0.0487, 0.9659, 0.4413], ["O", 0.9316, 0.3383, 0.2884], ["O", 0.4894, 0.7521, 0.2706], ["Ta", 0.8025, 0.9579, 0.9789], ["O", 0.7227, 0.6012, 0.2961], ["O", 0.6813, 0.8857, 0.901], ["Ta", 0.4287, 0.0808, 0.6799], ["O", 0.9195, 0.5147, 0.7062]]}, "structure_after_r2scan": {"lattice_angstrom": [[11.906, 0.059, -0.027], [0.059, 11.556, 0.052], [-0.027, 0.052, 11.636]], "sites_fractional": [["Ga", 0.6917, 0.9712, 0.7507], ["O", 0.1508, 0.4642, 0.4673], ["O", 0.1717, 0.5717, 0.7316], ["Ta", 0.0171, 0.4469, 0.3808], ["O", 0.8085, 0.1605, 0.411], ["Ta", 0.2786, 0.468, 0.8062], ["O", 0.4678, 0.2187, 0.7409], ["O", 0.5086, 0.9638, 0.1148], ["O", 0.2563, 0.4695, 0.1064], ["O", 0.8579, 0.6146, 0.0903], ["O", 0.8318, 0.3657, 0.9039], ["O", 0.4285, 0.1098, 0.5191], ["O", 0.7188, 0.0354, 0.0954], ["Ta", 0.2119, 0.9892, 0.8843], ["O", 0.1083, 0.7345, 0.4862], ["Ga", 0.7515, 0.8218, 0.5601], ["O", 0.3222, 0.5825, 0.9036], ["Ta", 0.5906, 0.3944, 0.2057], ["O", 0.1128, 0.8687, 0.7], ["O", 0.3627, 0.3496, 0.9213], ["Ta", 0.5748, 0.1085, 0.1127], ["O", 0.8334, 0.9047, 0.4332], ["O", 0.0101, 0.5145, 0.9336], ["Ta", 0.8484, 0.4457, 0.5914], ["O", 0.0818, 0.5355, 0.259], ["Ga", 0.4325, 0.6113, 0.32], ["O", 0.9308, 0.1149, 0.2011], ["Ga", 0.6568, 0.5654, 0.4294], ["O", 0.5515, 0.1469, 0.9614], ["Ta", 0.0044, 0.3528, 0.901], ["O", 0.721, 0.5347, 0.5679], ["O", 0.1488, 0.1715, 0.5846], ["O", 0.4689, 0.4965, 0.2226], ["Ga", 0.3356, 0.3302, 0.0814], ["Ga", 0.0145, 0.1123, 0.0675], ["O", 0.4899, 0.2932, 0.1148], ["Ga", 0.6153, 0.8208, 0.3382], ["Ga", 0.4339, 0.5915, 0.6063], ["O", 0.9003, 0.0772, 0.968], ["O", 0.3052, 0.6755, 0.5636], ["O", 0.1315, 0.013, 0.0627], ["O", 0.7544, 0.1163, 0.8055], ["Ga", 0.742, 0.2735, 0.8], ["O", 0.9046, 0.7786, 0.5968], ["O", 0.4959, 0.5708, 0.4604], ["Ta", 0.8212, 0.7124, 0.2161], ["Ga", 0.8323, 0.0415, 0.5131], ["O", 0.6495, 0.4113, 0.3537], ["O", 0.657, 0.7388, 0.4662], ["O", 0.9451, 0.7454, 0.3054], ["Ga", 0.7134, 0.4653, 0.9464], ["Ga", 0.0105, 0.2231, 0.6209], ["O", 0.7143, 0.984, 0.5943], ["Ga", 0.2039, 0.7977, 0.599], ["O", 0.9674, 0.2486, 0.7737], ["O", 0.6226, 0.3604, 0.8617], ["Ga", 0.9667, 0.8325, 0.7314], ["O", 0.2589, 0.2208, 0.1551], ["O", 0.2947, 0.0374, 0.7501], ["O", 0.6767, 0.4642, 0.096], ["O", 0.6901, 0.6089, 0.8862], ["Ta", 0.8336, 0.216, 0.2676], ["Ga", 0.4948, 0.2749, 0.8858], ["O", 0.2797, 0.9272, 0.5401], ["O", 0.1029, 0.6818, 0.0707], ["O", 0.5187, 0.9345, 0.3866], ["O", 0.0759, 0.0558, 0.8401], ["O", 0.6906, 0.2358, 0.1903], ["Ta", 0.1746, 0.0412, 0.4937], ["Ga", 0.4172, 0.8452, 0.1683], ["O", 0.0314, 0.2674, 0.0302], ["O", 0.3222, 0.0548, 0.9788], ["O", 0.4989, 0.1411, 0.2695], ["O", 0.695, 0.8004, 0.7113], ["O", 0.252, 0.1044, 0.3728], ["Ga", 0.9239, 0.0842, 0.7982], ["O", 0.7122, 0.8323, 0.2183], ["Ga", 0.9647, 0.6784, 0.0013], ["Ga", 0.2022, 0.6107, 0.4605], ["O", 0.3291, 0.9616, 0.2359], ["Ga", 0.9719, 0.8195, 0.4449], ["O", 0.3749, 0.4635, 0.682], ["Ga", 0.0343, 0.5856, 0.7887], ["O", 0.9741, 0.7182, 0.8457], ["O", 0.2774, 0.6284, 0.3196], ["O", 0.323, 0.7271, 0.1119], ["O", 0.4878, 0.7673, 0.9317], ["Ta", 0.6037, 0.729, 0.8267], ["O", 0.8826, 0.8308, 0.057], ["O", 0.9138, 0.538, 0.4504], ["Ta", 0.201, 0.6026, 0.1658], ["O", 0.9308, 0.0867, 0.6269], ["O", 0.7751, 0.3193, 0.6542], ["O", 0.9646, 0.3366, 0.5186], ["O", 0.8692, 0.9301, 0.8094], ["Ta", 0.4155, 0.0507, 0.3643], ["O", 0.2381, 0.8308, 0.8967], ["O", 0.5121, 0.6611, 0.7185], ["Ga", 0.3422, 0.729, 0.9508], ["O", 0.1504, 0.3653, 0.8326], ["O", 0.5335, 0.9788, 0.7339], ["Ga", 0.2643, 0.069, 0.1271], ["O", 0.0519, 0.9643, 0.4408], ["O", 0.927, 0.3436, 0.2851], ["O", 0.4946, 0.7453, 0.266], ["Ta", 0.8007, 0.9472, 0.9867], ["O", 0.7357, 0.6109, 0.2989], ["O", 0.6776, 0.8873, 0.9042], ["Ta", 0.4287, 0.0808, 0.6803], ["O", 0.9298, 0.5014, 0.7118]]}, "run_times": ["r²SCAN and HSE06 on the channel's crystal in our DFT code (8 atoms): 8 s on 16 vCPUs (Intel Xeon).", "melt, quench and vibrations of the glass with PET-MAD, 6 runs (110 atoms): 1,133 to 1,298 s each on 4 vCPUs (Intel Xeon).", "r²SCAN relaxation of the glass in our DFT code, 6 runs (110 atoms): 248 to 396 s each on 16 vCPUs (AMD EPYC, Intel Xeon).", "levels of the glass in our DFT code, once with HSE06 and twice with dielectric-dependent PBE0, 6 runs (110 atoms): 344 to 570 s each on 16 vCPUs (AMD EPYC).", "melt and quench of the insulator on the channel with PET-MAD, 10 runs (284 atoms): 977 to 1,609 s each on 16 vCPUs (AMD EPYC, Intel Xeon).", "r²SCAN relaxation of the stack in our DFT code, 10 runs (380 atoms): 268 to 787 s each on 16 vCPUs (Intel Xeon)."]}